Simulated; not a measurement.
{"formula": "Cs4YNp3S8", "space_group": "R-3m", "property": "relaxed structure and formation energy", "method": {"name": "r²SCAN+rVV10", "program": "dft", "known_error": "On compounds of Pa to Cm in our tests, with or without rVV10, it missed over 50 measured formation enthalpies by 0.07 to 0.08 eV per atom and 147 volumes by 2.2% on average."}, "notes": ["A learned potential took the relaxation's first steps, and DFT finished it. No distortion of lower symmetry was looked for, except any that an order of spins or orbitals brings, so the crystal may be unstable against one.", "The values with spin–orbit coupling rest on a further run, with no atom moved and the spins started along c. All the others leave it out. With Pa to Cm we haven't tested the coupling's effect on the formation energy against measurement, and it can differ much between functionals and between programs.", "The hull is built from a list of measured and predicted phases of these elements, in the same method. Most of those were relaxed by a learned potential and then loosely by DFT, which in a few left the potential's cell as it was.", "In our tests the cohesive energies of 22 transition metals missed by 0.4 eV per atom on average, and a compound carries its elements' errors in proportion.", "In our tests the cohesive energies of Th to Cm missed by up to 1 eV per atom.", "A label such as Cs1 counts that element's sites, in the structure's order.", "The formation energy is relative to bcc Cs, hcp Y (ferromagnetic in r²SCAN+rVV10, unlike the real metal; the moments lower that metal by about 40 meV per Y atom), α-Np and orthorhombic S₈.", "Our list of phases has no other structure of this formula, so none was compared.", "A partly filled 5f shell has several states in r²SCAN, and a calculation can end in one that is up to 0.1 eV per atom above the lowest, with another gap and another ranking of the magnetic orders.", "The moments on neptunium are the spins alone, without the orbital moment, which opposes the spin and is usually as large or larger. The real moments on neptunium, and their order, may be quite different, or they may vanish.", "Neptunium has no stable isotope, so this crystal is radioactive.", "Its two gaps alone don't show whether spin–orbit coupling has inverted the bands.", "With spin–orbit coupling a gap in r²SCAN+rVV10 is usually too narrow, unless the bands are inverted, so it needn't be nearer the real one than the gap without.", "r²SCAN+rVV10 can choose the wrong magnetic order, or give one to a crystal that really has none."], "caution": "Some of these results are doubtful; see the notes after them.", "structure": {"cell": {"a": 8.313, "c": 24.036}, "sites": [["Cs", "3a", 0, 0, 0], ["Cs", "9e", 0.5, 0, 0], ["Y", "3b", 0, 0, 0.5], ["Np", "9d", 0.5, 0, 0.5], ["S", "6c", 0, 0, 0.2284], ["S", "18h", 0.1637, 0.8363, 0.5615]], "relaxed_in": "r²SCAN+rVV10", "before_relaxation": {"source": "a calculated one from the Alexandria database", "space_group": "R-3m", "cell": {"a": 8.284, "c": 24.166}, "sites": [["Cs", "3a", 0, 0, 0], ["Cs", "9e", 0.5, 0, 0], ["Y", "3b", 0, 0, 0.5], ["Np", "9d", 0.5, 0, 0.5], ["S", "6c", 0, 0, 0.2259], ["S", "18h", 0.1661, 0.8339, 0.5604]]}}, "values": {"formation_energy_eV_per_atom": -1.99, "energy_above_hull_meV_per_atom": 0, "cohesive_energy_eV_per_atom": 4.92, "band_gap_eV": 0.42, "density_g_per_cm3": 5.5, "volume_Å3_per_atom": 29.97, "magnetic_order": "ferromagnetic", "kind_of_order_is_decided_in_this_method": false, "net_moment_μB_per_formula_unit": 12.0, "formation_energy_with_spin_orbit_eV_per_atom": -1.954, "band_gap_with_spin_orbit_eV": 0.17, "dimensions_of_bonding": 3, "is_polar": false, "nearest_neighbours_Å": {"Y–S": 2.78, "Np–S": 2.82, "Cs–S": 3.47}, "neighbours": {"Cs1": "6 S at 3.52 Å", "Cs2": "6 S (4 at 3.47 and 2 at 3.48 Å)", "Y": "6 S at 2.78 Å [YS₆ octahedron, angles 86 to 94°]", "Np": "6 S (2 at 2.82 and 4 at 2.84 Å) [NpS₆ octahedron, angles 84 to 96°]", "S1": "3 Np at 2.82 Å and 3 Cs at 3.48 Å", "S2": "1 Y at 2.78 Å, 2 Np at 2.84 Å and 3 Cs (2 at 3.47 and 1 at 3.52 Å)"}, "lowest_mixture_of_other_formulas": [{"formula": "CsNpS2", "space_group": "P6_3/mmc", "share_of_atoms": 0.75, "formation_energy_eV_per_atom": -1.926, "structure_is_from": "Alexandria"}, {"formula": "CsYS2", "space_group": "P6_3/mmc", "share_of_atoms": 0.25, "formation_energy_eV_per_atom": -2.181, "structure_is_by_analogy": true}], "energy_above_that_mixture_meV_per_atom": 0}, "notes_on_the_results": {"notes": ["Through its 6 S, Y shares edges with 6 Np. Through its 6 S, Np shares edges with 2 Y and 4 Np. That count leaves out Cs.", "The magnetic order is undecided, since the lowest states are too close to rank with confidence.", "The gap depends on the order: in r²SCAN+rVV10 and on the same k-points, another state, with opposed spins and no net moment, has a gap that is 0.13 eV wider.", "Whether the band gap is direct is left open, since the calculated cell is nearly 4 copies of a smaller one, whose bands it folds together. r²SCAN puts the filled 5f levels of neptunium too high and the empty ones too low, so the real gap may be much wider than r²SCAN's.", "A run with spin–orbit coupling can settle in several states, so it was started both afresh and from the saved density of a run without the coupling. The start from the density gives the values with the coupling, since it ended 20 meV per Np atom below the fresh start, which had a gap of 0.07 eV. These starts can't rule out a still lower state. Each run that read the density was on the DFT code, and its time includes a repeat of the run that saved it."]}, "run_times": {"relaxation_and_ground_state": ["The learned potential PET-OMat, first guess at the structure, which DFT may not use (16 atoms): 7 s on 4 vCPUs (AMD EPYC).", "r²SCAN+rVV10 single point, 4 runs (16 atoms, spin-polarised): from 1.8 min (25 k-points, light settings) to 4.3 min (25 k-points) on 4 vCPUs (Intel Xeon), summing to 10 min.", "r²SCAN+rVV10 single point, 10 runs (spin-polarised): from 35 s (16 atoms, 4×4×4 k-mesh, light settings) to 20 min (32 atoms, 18 k-points, light settings) on 16 vCPUs (Intel Xeon), summing to 44 min.", "r²SCAN+rVV10 relaxation (16 atoms, 50 k-points, spin-polarised, 6 steps): 2.8 min on 16 vCPUs (AMD EPYC).", "r²SCAN+rVV10 single point with band energies, 3 runs (16 atoms, spin-polarised): from 80 s (25 k-points, bands at 8 k-points) to 3.4 min (98 k-points, bands at 48 k-points) on 16 vCPUs (Intel Xeon), summing to 7.7 min.", "r²SCAN+rVV10+SOC single point with band energies, 2 runs (16 atoms, 25 k-points): 11 min (bands at 8 k-points) and 19 min (with a search for the band edges over many further k-points) on 16 vCPUs (Intel Xeon).", "r²SCAN+rVV10+SOC single point with band energies, 2 runs (16 atoms, 25 k-points): 19 min (bands at 8 k-points) and 26 min (with a search for the band edges over many further k-points) on 4 vCPUs (Intel Xeon).", "Together these used 26 vCPU-hours."]}}